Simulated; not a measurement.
{"material": "amorphous Si₀.₅Zn₀.₅O₀.₉₁N₀.₃₉ on Si", "family": "amorphous insulators on silicon, germanium and other cubic channels", "design": {"channel": "Si", "host": "Zn", "guest": "Si", "share": 0.5, "nitrogen": 0.3}, "what": "one cell of amorphous Si₀.₅Zn₀.₅O₀.₉₁N₀.₃₉", "formula": "Zn28N22O51Si28", "method": "Quenched from the melt with the learned potential PET-MAD, which also gave the vibrations, and relaxed with its cell in r²SCAN (our DFT code). The gap with vibrations is from one snapshot, so its difference from the gap at rest is noisy. A gap is at Γ. It passes over one filled level for every 20 anions, and up to as many empty ones that are spread over fewer than ten atoms. The optical permittivity is from r²SCAN in VASP.", "check_against_measurements": {"summary": "This method failed its check, against internal photoemission from one group on 12 channels and photoemission from seven groups on silicon. Between channels, a change in the insulator's conduction edge over the channel's valence edge was 0.68 eV off (root mean square), where 0.5 was allowed and predicting no change gives 0.70. A change of insulator was 0.69 eV off for electrons, against 0.64, and 0.87 for holes, against 0.92. Without silica, both were about twice as far off as predicting no change. Against internal photoemission, the conduction edges of insulators other than silica lay 0.5 eV too low on silicon, on average, and 0.5 eV too high on germanium. Barriers for holes were 0.7 eV too high on average, and Al₂O₃'s and HfO₂'s on silicon 0.9 to 2.3 eV too high. Nine of the alloy channels weren't compared, SiGe among them. The channel's gap, which the barrier for electrons subtracts, is unchecked, as are the density, the permittivity and the bonds.", "properties": {}}, "caveats": ["By our own rule, a cell is partly crystallised if its cations' strongest Bragg peak is over half a perfect crystal's. Glassy ones have 0.15 to 0.4 of it, and some lie between.", "The hybrid's gaps of these glasses can miss those of real films by about 2 eV either way. Silica's is 9.9 eV against a measured 8.9 (Afanas'ev and Stesmans, 2000)."], "quench_ps": 15.3, "partly_crystallised": false, "density_g_cm3": 3.578, "optical_permittivity_zz": 3.071, "gap_ev": {"r2scan": 2.614, "hse06": 3.687, "dielectric_dependent_pbe0": 5.112, "dielectric_dependent_pbe0_with_vibrations": 4.93}, "cations": {"Si": {"anions_around": 4.0, "median_bond_angstrom": 1.662}, "Zn": {"anions_around": 3.5, "median_bond_angstrom": 1.97}}, "largest_force_left_ev_angstrom": 0.058, "structure_from_learned_potential": {"lattice_angstrom": [[12.019, 0.0, 0.0], [0.0, 12.019, 0.0], [0.0, 0.0, 12.019]], "sites_fractional": [["Si", 0.8404, 0.0216, 0.0705], ["Zn", 0.146, 0.1843, 0.5726], ["Zn", 0.2946, 0.8521, 0.1814], ["O", 0.9587, 0.7478, 0.1589], ["O", 0.3324, 0.3922, 0.5007], ["Zn", 0.8114, 0.4285, 0.3246], ["Si", 0.8191, 0.3783, 0.6278], ["O", 0.1222, 0.719, 0.4638], ["Zn", 0.5366, 0.0545, 0.3852], ["Zn", 0.0266, 0.405, 0.0299], ["O", 0.2497, 0.5951, 0.9109], ["Zn", 0.2511, 0.11, 0.7468], ["O", 0.6171, 0.6156, 0.7419], ["O", 0.3354, 0.8113, 0.8954], ["Zn", 0.6095, 0.7303, 0.0358], ["N", 0.1032, 0.4156, 0.884], ["Si", 0.5816, 0.9952, 0.0166], ["O", 0.6121, 0.4295, 0.8515], ["N", 0.6775, 0.529, 0.3369], ["O", 0.8257, 0.5095, 0.5739], ["O", 0.8975, 0.9827, 0.9501], ["N", 0.2397, 0.4367, 0.0798], ["Zn", 0.183, 0.6329, 0.6283], ["Si", 0.6603, 0.7349, 0.6924], ["Zn", 0.6696, 0.9793, 0.7442], ["N", 0.6501, 0.7352, 0.5518], ["O", 0.8138, 0.6026, 0.9146], ["Si", 0.9393, 0.2391, 0.4588], ["O", 0.7247, 0.802, 0.9497], ["Zn", 0.0829, 0.2729, 0.8241], ["N", 0.3108, 0.2232, 0.1329], ["N", 0.6573, 0.1158, 0.4731], ["Si", 0.1913, 0.6744, 0.3546], ["N", 0.9079, 0.3078, 0.3395], ["O", 0.0444, 0.5818, 0.0648], ["O", 0.9707, 0.8441, 0.3496], ["Zn", 0.9283, 0.0998, 0.7387], ["N", 0.4959, 0.2388, 0.8382], ["O", 0.007, 0.5075, 0.4435], ["O", 0.1451, 0.7803, 0.7055], ["O", 0.9289, 0.2134, 0.8553], ["O", 0.8677, 0.9386, 0.1753], ["Si", 0.6225, 0.2489, 0.4959], ["Zn", 0.0685, 0.7386, 0.0068], ["O", 0.8664, 0.3826, 0.9937], ["O", 0.5725, 0.0271, 0.8753], ["Zn", 0.3223, 0.0034, 0.5207], ["Si", 0.3598, 0.257, 0.5547], ["Si", 0.837, 0.3077, 0.8828], ["Zn", 0.7961, 0.5187, 0.0519], ["Si", 0.1078, 0.9024, 0.668], ["Si", 0.4629, 0.115, 0.9], ["Zn", 0.4883, 0.5413, 0.8287], ["O", 0.305, 0.9906, 0.1177], ["O", 0.331, 0.6021, 0.6022], ["Zn", 0.2177, 0.5778, 0.1394], ["O", 0.9151, 0.7011, 0.5102], ["Zn", 0.9384, 0.2309, 0.2045], ["O", 0.6118, 0.3237, 0.3813], ["O", 0.7836, 0.0601, 0.6689], ["Si", 0.8144, 0.7349, 0.8817], ["O", 0.7853, 0.9293, 0.4893], ["O", 0.7878, 0.7437, 0.7448], ["Si", 0.7395, 0.6212, 0.2424], ["Si", 0.9497, 0.5698, 0.5441], ["N", 0.3392, 0.3812, 0.8963], ["O", 0.4454, 0.0767, 0.2646], ["N", 0.6986, 0.3175, 0.5951], ["Si", 0.0054, 0.7943, 0.4686], ["Si", 0.3365, 0.6921, 0.959], ["O", 0.2556, 0.7779, 0.3078], ["Si", 0.8839, 0.8259, 0.2441], ["Si", 0.7734, 0.0536, 0.5262], ["N", 0.5782, 0.8479, 0.7277], ["O", 0.0912, 0.1597, 0.7185], ["N", 0.3126, 0.2508, 0.6871], ["N", 0.4835, 0.0969, 0.0404], ["Zn", 0.0685, 0.3831, 0.3622], ["Zn", 0.5887, 0.3813, 0.6817], ["N", 0.8438, 0.4008, 0.7678], ["Zn", 0.4878, 0.8385, 0.8573], ["O", 0.2122, 0.9848, 0.638], ["Si", 0.5954, 0.3126, 0.92], ["Si", 0.3837, 0.1023, 0.1489], ["N", 0.1134, 0.89, 0.9785], ["Zn", 0.7393, 0.7936, 0.436], ["Zn", 0.3987, 0.3332, 0.0494], ["O", 0.2732, 0.5703, 0.3822], ["O", 0.9235, 0.3118, 0.5752], ["Si", 0.3136, 0.4409, 0.3617], ["O", 0.4532, 0.9429, 0.4763], ["Si", 0.9856, 0.6165, 0.1828], ["Si", 0.2126, 0.3197, 0.1652], ["O", 0.0727, 0.2278, 0.4473], ["Si", 0.0008, 0.9073, 0.9016], ["N", 0.7705, 0.7525, 0.2864], ["Si", 0.2318, 0.457, 0.9368], ["O", 0.7156, 0.2503, 0.9005], ["O", 0.4387, 0.4417, 0.3057], ["N", 0.0315, 0.5772, 0.6618], ["O", 0.1008, 0.6196, 0.2629], ["Si", 0.5588, 0.4505, 0.3741], ["O", 0.5293, 0.8713, 0.0272], ["O", 0.0291, 0.893, 0.5571], ["Zn", 0.9984, 0.472, 0.7766], ["O", 0.0243, 0.9559, 0.7682], ["O", 0.8858, 0.12, 0.4873], ["O", 0.3437, 0.0589, 0.8641], ["O", 0.2945, 0.7101, 0.0881], ["N", 0.4423, 0.4354, 0.7045], ["Zn", 0.2579, 0.9481, 0.9636], ["O", 0.0777, 0.2964, 0.1391], ["O", 0.705, 0.0159, 0.0585], ["N", 0.2149, 0.3705, 0.299], ["Si", 0.4099, 0.4982, 0.5812], ["O", 0.557, 0.339, 0.0428], ["O", 0.6731, 0.6143, 0.1229], ["Si", 0.3885, 0.3251, 0.7815], ["O", 0.4922, 0.245, 0.5428], ["Zn", 0.7377, 0.5226, 0.7997], ["O", 0.8805, 0.1429, 0.0979], ["N", 0.5235, 0.5017, 0.5009], ["Zn", 0.0074, 0.7003, 0.7588], ["O", 0.4659, 0.6491, 0.9447], ["N", 0.8657, 0.5479, 0.2086], ["Zn", 0.6582, 0.5886, 0.5008], ["Zn", 0.5303, 0.8465, 0.5652], ["N", 0.9509, 0.7727, 0.8851], ["O", 0.2918, 0.1607, 0.4903]]}, "structure_after_r2scan": {"lattice_angstrom": [[11.901, -0.073, -0.092], [-0.073, 12.119, 0.089], [-0.092, 0.089, 12.04]], "sites_fractional": [["Si", 0.8441, 0.0206, 0.067], ["Zn", 0.1397, 0.182, 0.5745], ["Zn", 0.2932, 0.8505, 0.1767], ["O", 0.9596, 0.7463, 0.158], ["O", 0.3307, 0.3939, 0.5029], ["Zn", 0.81, 0.4293, 0.3237], ["Si", 0.8202, 0.3782, 0.6278], ["O", 0.1266, 0.7198, 0.4618], ["Zn", 0.5349, 0.057, 0.3876], ["Zn", 0.026, 0.4073, 0.0297], ["O", 0.2524, 0.5934, 0.9102], ["Zn", 0.2485, 0.1117, 0.7467], ["O", 0.6166, 0.6147, 0.7408], ["O", 0.3366, 0.8095, 0.8934], ["Zn", 0.6074, 0.7286, 0.0319], ["N", 0.1048, 0.4151, 0.8863], ["Si", 0.5809, 0.9935, 0.0161], ["O", 0.6137, 0.4305, 0.8551], ["N", 0.6773, 0.5295, 0.3379], ["O", 0.8272, 0.5081, 0.5715], ["O", 0.8993, 0.9822, 0.9469], ["N", 0.244, 0.4376, 0.0825], ["Zn", 0.1863, 0.6378, 0.6293], ["Si", 0.6592, 0.7342, 0.6898], ["Zn", 0.6689, 0.976, 0.7446], ["N", 0.6488, 0.7349, 0.5492], ["O", 0.8115, 0.6022, 0.915], ["Si", 0.9352, 0.2393, 0.458], ["O", 0.7225, 0.7999, 0.944], ["Zn", 0.0836, 0.2738, 0.8266], ["N", 0.3107, 0.2229, 0.1328], ["N", 0.6529, 0.1187, 0.479], ["Si", 0.1935, 0.6729, 0.3541], ["N", 0.9042, 0.3077, 0.3375], ["O", 0.0446, 0.5823, 0.0655], ["O", 0.9727, 0.8442, 0.3474], ["Zn", 0.9267, 0.1009, 0.7444], ["N", 0.4948, 0.2402, 0.8409], ["O", 0.0104, 0.5062, 0.4453], ["O", 0.1476, 0.7825, 0.7062], ["O", 0.9288, 0.2153, 0.8583], ["O", 0.8718, 0.9362, 0.171], ["Si", 0.6195, 0.2502, 0.5018], ["Zn", 0.0712, 0.7387, 0.0075], ["O", 0.8647, 0.3835, 0.9941], ["O", 0.5701, 0.0265, 0.8746], ["Zn", 0.3202, 0.0096, 0.5195], ["Si", 0.356, 0.2601, 0.5584], ["Si", 0.8377, 0.309, 0.8833], ["Zn", 0.7927, 0.5176, 0.0518], ["Si", 0.1068, 0.9027, 0.6674], ["Si", 0.4632, 0.1152, 0.9003], ["Zn", 0.489, 0.5416, 0.8303], ["O", 0.3043, 0.9903, 0.1168], ["O", 0.3337, 0.6045, 0.6017], ["Zn", 0.221, 0.5771, 0.1416], ["O", 0.9168, 0.6978, 0.5044], ["Zn", 0.9355, 0.2322, 0.2032], ["O", 0.6088, 0.3251, 0.3869], ["O", 0.7842, 0.0571, 0.671], ["Si", 0.8135, 0.7332, 0.8797], ["O", 0.7757, 0.9316, 0.4883], ["O", 0.7886, 0.7417, 0.7424], ["Si", 0.738, 0.6212, 0.2412], ["Si", 0.9524, 0.5688, 0.5429], ["N", 0.341, 0.3811, 0.8995], ["O", 0.4454, 0.0761, 0.2645], ["N", 0.6968, 0.3176, 0.6007], ["Si", 0.0081, 0.7921, 0.466], ["Si", 0.3383, 0.6912, 0.9581], ["O", 0.2602, 0.7735, 0.3033], ["Si", 0.8858, 0.8241, 0.2408], ["Si", 0.7698, 0.0537, 0.5287], ["N", 0.5781, 0.8459, 0.7244], ["O", 0.0881, 0.1617, 0.7216], ["N", 0.3084, 0.2538, 0.6898], ["N", 0.484, 0.0947, 0.0405], ["Zn", 0.0673, 0.383, 0.3626], ["Zn", 0.5893, 0.385, 0.6851], ["N", 0.8466, 0.4017, 0.7673], ["Zn", 0.4881, 0.8389, 0.8523], ["O", 0.2083, 0.99, 0.6371], ["Si", 0.5972, 0.3126, 0.9219], ["Si", 0.3831, 0.1019, 0.1483], ["N", 0.116, 0.8893, 0.9776], ["Zn", 0.7393, 0.7946, 0.4327], ["Zn", 0.4041, 0.3323, 0.0525], ["O", 0.274, 0.5686, 0.3833], ["O", 0.922, 0.3117, 0.5732], ["Si", 0.3129, 0.4408, 0.3634], ["O", 0.4479, 0.9441, 0.4765], ["Si", 0.9854, 0.616, 0.1817], ["Si", 0.2134, 0.3195, 0.1663], ["O", 0.0695, 0.2277, 0.4473], ["Si", 0.0015, 0.9059, 0.9], ["N", 0.7711, 0.7515, 0.284], ["Si", 0.2347, 0.4566, 0.9395], ["O", 0.7158, 0.25, 0.8996], ["O", 0.4377, 0.4428, 0.3077], ["N", 0.0337, 0.5806, 0.6619], ["O", 0.1014, 0.6177, 0.2633], ["Si", 0.5586, 0.4511, 0.3775], ["O", 0.5292, 0.87, 0.0273], ["O", 0.029, 0.8889, 0.555], ["Zn", 0.0026, 0.4744, 0.7768], ["O", 0.0231, 0.9536, 0.766], ["O", 0.8829, 0.1203, 0.4893], ["O", 0.3428, 0.0588, 0.863], ["O", 0.2957, 0.7094, 0.0859], ["N", 0.441, 0.4372, 0.7068], ["Zn", 0.2612, 0.9476, 0.961], ["O", 0.0769, 0.2977, 0.1388], ["O", 0.7074, 0.0138, 0.0551], ["N", 0.2145, 0.3685, 0.3], ["Si", 0.4106, 0.5001, 0.5825], ["O", 0.5637, 0.3364, 0.0457], ["O", 0.6697, 0.6135, 0.1221], ["Si", 0.387, 0.3269, 0.7842], ["O", 0.489, 0.2468, 0.5489], ["Zn", 0.7402, 0.5224, 0.7968], ["O", 0.8863, 0.1403, 0.0956], ["N", 0.5248, 0.5022, 0.5031], ["Zn", 0.0088, 0.7019, 0.7586], ["O", 0.4683, 0.6482, 0.9455], ["N", 0.8637, 0.548, 0.2075], ["Zn", 0.6629, 0.5892, 0.5005], ["Zn", 0.5292, 0.8443, 0.559], ["N", 0.9512, 0.7719, 0.8851], ["O", 0.2877, 0.1644, 0.4934]]}, "run_times": ["r²SCAN and HSE06 on the channel's crystal in our DFT code (8 atoms): 26 s on 16 vCPUs (Intel Xeon).", "melt, quench and vibrations of the glass with PET-MAD, 6 runs (129 atoms): 1,399 to 3,951 s each on 4 vCPUs (AMD EPYC, Intel Xeon).", "r²SCAN relaxation of the glass in our DFT code, 6 runs (129 atoms): 136 to 1,018 s each on 16 vCPUs (Intel Xeon).", "levels of the glass in our DFT code, once with HSE06 and twice with dielectric-dependent PBE0, 6 runs (129 atoms): 317 to 816 s each on 16 vCPUs (AMD EPYC, Intel Xeon).", "melt and quench of the insulator on the channel with PET-MAD, 10 runs (254 atoms): 746 to 2,133 s each on 16 vCPUs (AMD EPYC, Intel Xeon).", "r²SCAN relaxation of the stack in our DFT code, 10 runs (254 atoms): 187 to 436 s each on 16 vCPUs (AMD EPYC, Intel Xeon)."]}